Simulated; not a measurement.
{"formula": "BiNbO4", "space_group": "Cmc2_1", "property": "surface energy and band edges", "of": {"face": "(1 0 0)", "termination": "BiNbO4, with BiNbO4 at 1.96 Å beneath it as cut"}, "method": {"name": "r²SCAN on a slab", "program": "dft"}, "notes": ["The cut breaks 9.4 Bi–O (2.33 to 2.62 Å) and 4.7 Nb–O (1.98 Å) bonds per nm², for the two new faces together.", "The slab is bare and stoichiometric. A learned potential (PET-OMat) chose its cut and starting positions, from which r²SCAN relaxed it, with its middle held.", "The values leave out spin–orbit coupling.", "The remaining notes are on the crystal's structure and ground state.", "With spin–orbit coupling a gap in r²SCAN is usually too narrow, so it needn't be nearer the real one than the gap without."], "caution": "Some of these results are doubtful; see the notes after them.", "structure": {"cell": {"a": 3.915, "b": 15.102, "c": 5.645}, "sites": [["Bi", "4a", 0, 0.1923, 0], ["Nb", "4a", 0, 0.4178, 0.0448], ["O", "4a", 0, 0.0933, 0.5827], ["O", "4a", 0, 0.3008, 0.2763], ["O", "4a", 0, 0.3242, 0.8064], ["O", "4a", 0, 0.4804, 0.3631]], "relaxed_in": "r²SCAN", "starting_structure": "a calculated one from the Open Quantum Materials Database", "slab": {"atoms": 108, "thickness_A": 17.6, "surface_cell": {"a": 5.65, "b": 15.1, "gamma": 90.0}}}, "values": {"surface_energy_J_per_m2": null, "ionisation_energy_eV": null, "electron_affinity_eV": null}, "ground_state": {"method": "r²SCAN", "program": "dft", "energy_above_hull_meV_per_atom": 25, "magnetic_order": "none"}, "notes_on_the_results": {"notes": ["More than 3.5 Å below the face, neighbouring atoms move 0.9 Å against each other as the slab relaxes, so it may no longer be a piece of this crystal. So its figures are unreliable, and none is given as a value.", "The remaining notes are on the crystal's structure and ground state.", "The crystal lies 25 meV per atom above another structure of this formula, a measured one (COD 1532718) in space group Pnna.", "Without spin–orbit coupling, a wide gap in r²SCAN of an oxide of Bi is typically within about 10% of the measured edge of absorption."], "on_the_method": {"known_error": "None applies, since it gives no value."}}, "run_times": {"this_property": ["The learned potential PET-OMat, first guess at the structure, which DFT may not use (12 atoms): 10 s on 4 vCPUs (AMD EPYC).", "The learned potential PET-OMat, screening and relaxations of candidate slabs, 3 runs (at most 128 atoms): from 1.7 min (1 face) to 7.9 min (14 faces) on 16 vCPUs (AMD EPYC), summing to 12 min.", "r²SCAN relaxation in a fixed cell, 6 runs (cell with vacuum): from 26 s (24 atoms, 15 k-points, 14 steps) to 4.7 min (108 atoms, 6 k-points, 23 steps) on 16 vCPUs (AMD EPYC), summing to 8.4 min.", "r²SCAN single point, 6 runs: from 16 s (12 atoms, 84 k-points) to 37 s (24 atoms, 24 k-points, cell with vacuum) on 4 vCPUs (AMD EPYC), summing to 2.4 min.", "r²SCAN single point, 5 runs (cell with vacuum): from 20 s (36 atoms, 12 k-points) to 70 s (108 atoms, 8 k-points) on 16 vCPUs (AMD EPYC), summing to 3.0 min.", "r²SCAN single point with band energies, 3 runs (cell with vacuum): from 29 s (36 atoms, 24 k-points, bands at 33 k-points) to 2.0 min (108 atoms, 8 k-points, bands at 18 k-points) on 16 vCPUs (AMD EPYC), summing to 3.4 min.", "r²SCAN single point with band energies (12 atoms, 48 k-points, bands at 1 k-point): 10 s on 4 vCPUs (AMD EPYC).", "HSE06 single point with band energies (12 atoms, 48 k-points, bands at 4 k-points): 26 s on 16 vCPUs (AMD EPYC).", "HSE06 single point, 2 runs (cell with vacuum): 2.6 min (24 atoms, 12 k-points) and 6.2 min (36 atoms, 6 k-points) on 16 vCPUs (AMD EPYC).", "Together these used 9.9 vCPU-hours.", "These runs were for 3 cuts of its faces together."]}}